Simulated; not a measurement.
{"formula": "KCaMoCl6", "space_group": "P-31c", "property": "magnetocrystalline anisotropy and orbital moments", "method": {"name": "r²SCAN with spin–orbit coupling, in the projected form, by second variation", "program": "dft", "known_error": "On insulators with first-row d³ or high-spin d⁵ ions in our tests, it missed the measured anisotropy by up to 0.35 meV per magnetic atom. On eight of those in the DFT code, second variation missed by up to 0.13 meV, which was half of that crystal's measured value, and gave the wrong sign for one with a tiny anisotropy. r²SCAN has no unique form for spins that can tilt. On 60 random magnets with small cells, in the DFT code but with older PAW data and coarser k-meshes, the spin–orbit part in its multicollinear form, which we trust less, differed from the projected form's by a median of 21%, and had the other sign for 6. In the projected form, second variation came within 10% of self-consistent runs for 56 of the 58 of those that had both."}, "notes": ["These values belong to the calculated collinear order, which may well not be the real one, and another order would have others.", "With 4d and 5d ions we have set three insulators against measurements, whose sizes are uncertain by a factor of two or three. For SrRu₂O₆ and NaOsO₃ r²SCAN gave the measured easy axis, but a smaller size, by up to about five times, or fifteen with canting left out. For (NH₄)₂ReF₆, with rubidium standing in for its ammonium, it gave about twice the size that a powder's susceptibility suggests, and the other sign.", "The anisotropy is for 0 K, and includes the dipolar energy. We haven't tested the orbital moments against measurements.", "The remaining notes are on the crystal's structure and ground state.", "r²SCAN+U+rVV10 can choose the wrong magnetic order, or give one to a crystal that really has none."], "caution": "Some of these results are doubtful; see the notes after them.", "values": {"anisotropy_constant_MJ_per_m3": -0.018, "anisotropy_energy_meV_per_magnetic_atom": -0.029, "easy_plane_at_right_angles_to": "c", "direction_is_clear_of_the_known_error": false, "spin_magnetisation_T": 0.13, "orbital_moments_μB": {"spins along c": {"Mo": -0.053, "Cl": 0.002}, "spins along [1 −1 0]": {"Mo": -0.054, "Cl": 0.002}}}, "structure": {"cell": {"a": 6.783, "c": 13.025}, "sites": [["K", "2b", 0, 0, 0], ["Ca", "2c", "1/3", "2/3", 0.25], ["Mo", "2d", "2/3", "1/3", 0.25], ["Cl", "12i", 0.0277, 0.3788, 0.639]], "relaxed_in": "r²SCAN+U+rVV10 (U = 2.7 eV on Mo)", "starting_structure": "a calculated one from the Alexandria database"}, "ground_state": {"method": "r²SCAN+U+rVV10", "program": "dft", "energy_above_hull_meV_per_atom": 14, "magnetic_order": "ferromagnetic", "kind_of_order_is_decided_in_this_method": false}, "notes_on_the_results": {"notes": ["Spin–orbit coupling is added to the collinear state by second variation. In r²SCAN the spin moments within atomic spheres are Mo 2.10 μB. This calculation leaves out the U, so its moments and gap differ from the ground state's. Without spin–orbit coupling, and on a rough k-mesh, the gap is about 2.7 eV.", "The spins come out lying in the plane at right angles to c. Along c they cost 0.0289 meV per magnetic atom more, so K = −0.0178 MJ/m³. K is less than semilocal functionals usually miss by in an insulator, so which direction is easier isn't settled.", "In meV per magnetic atom, the energy along [1 −1 0] less that along c is made of −0.0277 from spin–orbit coupling in second variation and −0.0011 from the dipolar fields between the atoms (without a sample's shape). Half the change in each element's spin–orbit energy is K −0.0002, Ca +0.0007, Mo −0.0371, Cl +0.0090. That splits what two elements cause together equally between them, and would add up to the first part if second order were exact.", "Orbital moments are means over a site's atoms, projected on orthogonalised (Löwdin) atomic orbitals, in second variation, and positive where parallel to the atom's spin.", "The anisotropy field 2|K|/M would be 0.332 T, but no field, magnetic hardness or energy product is given as a value, since K's sign isn't settled.", "The dipolar part is summed over the spin density of the run without spin–orbit coupling. It leaves out each atom's field on itself, taking an atom to be all the points that lie nearest to it. With touching spheres as the atoms, it would be −0.0015 meV per magnetic atom, in place of −0.0011.", "In its projected form, r²SCAN sees the spin density only along the direction that is being tested, so a tilt of the spins away from that direction has no exchange field.", "The finest k-mesh has 256 points, with a smearing of 0.05 eV. The directions are compared by their free energies at that smearing. The PAW data and the cutoff, of 495 eV, are the defaults of the DFT code.", "The remaining notes are on the crystal's structure and ground state.", "The magnetic order is undecided, since the lowest states are too close to rank with confidence.", "The gap depends on the order: in r²SCAN+U+rVV10 and on the same k-points, another state, with opposed spins and no net moment, has a gap that is 0.07 eV wider.", "The gap in r²SCAN+U+rVV10 may be too narrow, but a U on Mo or W can also open a gap in a crystal that is really a metal."]}, "run_times": {"this_property": ["r²SCAN single point (18 atoms, 32 k-points, spin-polarised): 22 s on 4 vCPUs (Intel Xeon).", "NumPy and SciPy, dipolar sum over the spin density: 25 s on 4 vCPUs (Intel Xeon).", "r²SCAN single point with force-theorem magnetic anisotropy, continued from the converged state, 2 runs (18 atoms, 32 k-points, spin-polarised): 66 s and 2.4 min (256-point k-mesh for the non-self-consistent bands) on 4 vCPUs (Intel Xeon).", "Together these used 17 vCPU-minutes."]}}